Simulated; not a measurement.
{"formula": "SrCaVF6", "space_group": "P-31c", "property": "surface energy and band edges", "of": {"face": "(1 0 -1 2)", "termination": "2 F, with F at 0.27 Å beneath it as cut"}, "method": {"name": "r²SCAN+U (U = 1 eV on V) on a slab, with HSE06 for the band edges that are marked so", "program": "dft", "known_error": "Magnets with a gap are untested, and on ten faces of other crystals ionisation energies were on average 0.8 eV too low in r²SCAN and 0.4 eV off in HSE06, and up to 1.7 and 1.1 too low. No slab in those tests had a U."}, "notes": ["The slab was started in the crystal's magnetic order, and no other was tried at the face.", "The band edges are the crystal's own, and leave out the face's states in the gap.", "The moments are sizes, for each element's outermost atoms, however deep those lie. Each is within a sphere whose radius is about 0.4 of its atom's shortest bond, so a change in that bond at the face changes the value by that alone.", "The cut breaks 5.0 Sr–F (2.44 Å), 2.5 Ca–F (2.25 Å) and 2.5 V–F (2.09 Å) bonds per nm², for the two new faces together.", "With a U, the d or f electrons at a face may have several states, and no other was sought.", "The slab is bare and stoichiometric. A learned potential (PET-OMat) chose its cut and starting positions, from which r²SCAN+U relaxed it, with its middle held. A reconstruction may have been missed.", "The remaining notes are on the crystal's structure and ground state.", "In our tests on five chlorides and bromides, the gap in r²SCAN with a U was up to 1.5 eV too narrow. We have tested no fluoride, whose gap may be several eV too narrow.", "r²SCAN+U can choose the wrong magnetic order, or give one to a crystal that really has none."], "caution": "The crystal's structure or ground state is in some doubt; see the notes after the results.", "values": {"surface_energy_J_per_m2": 0.57, "ionisation_energy_eV": 3.87, "electron_affinity_eV": 1.44, "ionisation_energy_hse06_eV": 4.51, "electron_affinity_hse06_eV": 1.1, "gap_at_face_eV": 2.14, "filled_surface_states_above_valence_top_eV": 0.29, "tensile_surface_stress_averaged_over_directions_N_per_m": 0.5, "outer_atoms_move_out_from_slab_middle_A": {"F": -0.07}, "moment_within_spheres_of_topmost_atoms_μB": {"V": 2.22}, "their_moment_within_spheres_in_the_crystal_μB": {"V": 2.28}}, "structure": {"cell": {"a": 5.668, "c": 10.229}, "sites": [["Sr", "2b", 0, 0, 0], ["Ca", "2c", "1/3", "2/3", 0.25], ["V", "2d", "2/3", "1/3", 0.25], ["F", "12i", 0.0212, 0.3603, 0.6385]], "relaxed_in": "r²SCAN+U (U = 1 eV on V)", "starting_structure": "a calculated one from the Alexandria database", "slab": {"atoms": 90, "thickness_A": 17.7, "surface_cell": {"a": 5.67, "b": 14.18, "gamma": 90.0}}}, "ground_state": {"method": "r²SCAN+U", "program": "dft", "energy_above_hull_meV_per_atom": 74, "magnetic_order": "ferromagnetic", "kind_of_order_is_decided_in_this_method": false}, "notes_on_the_results": {"notes": ["The remaining notes are on the crystal's structure and ground state.", "The magnetic order is undecided, since the lowest states are too close to rank with confidence.", "The gap depends on the order: in r²SCAN+U and on the same k-points, another state, with opposed spins and no net moment, has a gap that is 0.11 eV wider."]}, "run_times": {"this_property": ["The learned potential PET-OMat, first guess at the structure, which DFT may not use (18 atoms): 9 s on 4 vCPUs (AMD EPYC).", "The learned potential PET-OMat, screening and relaxations of candidate slabs, 4 runs: from 59 s (at most 96 atoms, 1 face) to 6.5 min (at most 96 atoms, 12 faces) on 16 vCPUs, summing to 12 min.", "r²SCAN+U relaxation in a fixed cell, 8 runs (6 k-points, spin-polarised, cell with vacuum): from 38 s (54 atoms, 6 steps) to 8.2 min (72 atoms, 11 steps) on 16 vCPUs, summing to 16 min.", "r²SCAN+U single point, 12 runs (spin-polarised): from 23 s (36 atoms, 36 k-points) to 1.8 min (90 atoms, 8 k-points, cell with vacuum) on 16 vCPUs, summing to 10 min.", "r²SCAN+U single point, 2 runs (18 atoms, spin-polarised): 21 s (40 k-points) and 28 s (56 k-points) on 4 vCPUs (AMD EPYC).", "r²SCAN+U single point with band energies, 4 runs (bands at 22 k-points, spin-polarised, cell with vacuum): from 3.4 min (72 atoms, 12 k-points) to 5.8 min (90 atoms, 8 k-points) on 16 vCPUs (AMD EPYC), summing to 19 min.", "r²SCAN+U single point with band energies (18 atoms, 32 k-points, bands at 1 k-point, spin-polarised): 20 s on 4 vCPUs (AMD EPYC).", "HSE06 single point, 4 runs (spin-polarised): from 22 s (18 atoms, 32 k-points) to 4.4 min (54 atoms, 6 k-points, cell with vacuum) on 16 vCPUs, summing to 12 min.", "Together these used 18 vCPU-hours.", "These runs were for 4 cuts of its faces together."]}}